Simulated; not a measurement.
{"formula": "TaAu5", "space_group": "P4/mmm", "property": "orbital make-up of the electronic states", "method": {"name": "r²SCAN, with Löwdin's projections of the states", "program": "our DFT code", "known_error": "In our tests on 61 crystals, our DFT code and VASP agreed within 0.05 eV on a centre and 1 point on a share nine times in ten, but another choice of orbitals often changes a share by 10 to 60% of itself, and typically moves a centre by 0.1 eV, or by 0.3 for an early metal's d and 0.7 for a metal's p."}, "notes": ["Our DFT code projects the states on free atoms' orbitals, made orthogonal by Löwdin's method, and our own script averages over energy, so counts and shares are approximate.", "A shell's centre is the mean energy of the middle 80% of its filled states, over all its element's atoms, and its marks are the means around their 10% and 90% points. Its count includes its share of the bonds, so a formally empty shell has one too.", "Energies are from the Fermi level, and states are counted down to −12 eV, or −17 for Ta 5d. A shell may have gaps between its marks, so its centre is a mean and needn't be a level. Weight in a distant band can pull a mark far out, and the centre too.", "Densities of states are of both spins, and are converged to about 5%, except beside narrow peaks and in dips. Those at the Fermi level are averaged over about 0.1 eV, so beside a steep edge they take in its tail.", "The rest of the states lies in shells that aren't named, such as most elements' outer s, or in no orbital, as between the atoms. Most metals' empty p shells aren't projected on, so their neighbours' counts and shares take in part of that weight.", "These states are calculated without spin–orbit coupling, which would split Au 5d and Ta 5d."], "values": {"filled_shells": {"Ta 5d": {"electrons_per_atom": 4.1, "centre_eV": -2.66, "lower_mark_eV": -6.4, "upper_mark_eV": -0.4}, "Au 5d": {"electrons_per_atom": 9.7, "centre_eV": -4.55, "lower_mark_eV": -6.5, "upper_mark_eV": -2.4}}, "states_at_the_fermi_level_per_eV_per_atom": 0.45, "mean_states_per_eV_per_atom_in_ranges_from_the_fermi_level": {"−1.5 to 0 eV": 0.46, "−0.3 to 0 eV": 0.48, "0 to 0.3 eV": 0.39, "0 to 1.5 eV": 0.38}, "shares_at_the_fermi_level_percent": {"Ta 5d": 40, "Au 5d": 22, "the rest": 38}, "states_at_the_fermi_level_per_eV_per_atom_of_its_element": {"Ta 5d": 1.09, "Au 5d": 0.12}}, "structure": {"cell": {"a": 2.935, "c": 12.18}, "sites": [["Ta", "1a", 0, 0, 0], ["Au", "1d", 0.5, 0.5, 0.5], ["Au", "2g", 0, 0, 0.3322], ["Au", "2h", 0.5, 0.5, 0.1604]], "relaxed_in": "r²SCAN", "starting_structure": "a calculated one from the Alexandria database"}, "ground_state": {"method": "r²SCAN", "program": "our DFT code", "energy_above_hull_meV_per_atom": 4, "magnetic_order": "none"}, "notes_on_the_results": {"notes": ["Within 1.5 eV of the Fermi level the density of states, per eV and atom and averaged over about 0.1 eV, is highest (0.54) at −1.05 eV. Within 1.5 eV of the Fermi level it is lowest (0.34) at +1.20 eV."]}, "run_times": {"this_property": ["Our DFT code, r²SCAN single point with density of states (6 atoms, 432 k-points, 2,904-point k-mesh for the density of states): 38 s on 4 vCPUs (AMD EPYC)."]}}